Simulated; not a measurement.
{"formula": "Nb3NiAl3Ge2", "space_group": "P-62m", "property": "plasma frequency and Fermi velocity", "method": {"name": "r²SCAN", "program": "The DFT code and BoltzTraP2 26.3.1", "known_error": "In our tests on 28 metals, its plasma frequencies missed the measured ones by 13% in the median and were mostly too high, most of all in the magnets Fe and FeSn, at 1.7 and 2.6 times the measured."}, "notes": ["BoltzTraP2 interpolated the bands from 336 irreducible k-points. The sums over the Fermi surface are at 300 K, without spin–orbit coupling. The plasma frequency is Drude's, unscreened. All electrons are taken to have one mean free path λ, which isn't calculated. Correlations that make electrons heavier are left out."], "structure": {"cell": {"a": 6.645, "c": 3.569}, "sites": [["Nb", "3f", 0.4002, 0, 0], ["Ni", "1a", 0, 0, 0], ["Al", "3g", 0.7565, 0, 0.5], ["Ge", "2d", "1/3", "2/3", 0.5]], "relaxed_in": "r²SCAN", "starting_structure": "a calculated one from the Alexandria database"}, "values": {"plasma_frequency_eV": 2.02, "rms_fermi_velocity_1e5_m_per_s": 3.03, "resistivity_times_mean_free_path_1e-16_ohm_m2": 37.7, "lowest_plasma_frequency_eV": 1.85, "highest_plasma_frequency_eV": 2.33, "resistivity_times_mean_free_path_along_best_axis_1e-16_ohm_m2": 28.0, "resistivity_times_mean_free_path_along_worst_axis_1e-16_ohm_m2": 45.6}, "ground_state": {"method": "r²SCAN", "program": "dft", "energy_above_hull_meV_per_atom": 86, "magnetic_order": "none"}, "notes_on_the_results": {"notes": ["The plasma frequency is 1.85 eV in the ab plane and 2.33 along c, with a root mean square of 2.02. On their own k-mesh, these sums have 0.26 states per eV and atom at the Fermi level.", "The resistivity times λ is 45.6 × 10⁻¹⁶ Ω m² in the ab plane and 28.0 along c, with a harmonic mean of 37.7."]}, "run_times": {"this_property": ["r²SCAN single point with band energies, 2 runs (9 atoms, 396 k-points): 23 s (bands at 56 k-points) and 29 s (bands at 140 k-points) on 4 vCPUs (Intel Xeon).", "r²SCAN single point with band energies, 3 runs (9 atoms, 396 k-points): from 19 s (bands at 320 k-points) to 22 s (bands at 336 k-points) on 16 vCPUs (Intel Xeon), summing to 63 s.", "BoltzTraP2, band interpolation and Boltzmann transport, 3 runs (9 atoms, 7 bands): from 4 s (56 irreducible k-points) to 4 s (336 irreducible k-points) on 4 vCPUs (AMD EPYC), summing to 12 s.", "Together these used 21 vCPU-minutes."]}}